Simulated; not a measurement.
{"formula": "HfNiB4", "space_group": "Pbam", "property": "electric field gradients and quadrupole couplings", "method": {"name": "r²SCAN", "program": "our DFT code", "known_error": "In our tests on 74 crystals, 83 quadrupole couplings of various elements lay typically 10% from the measured ones, and within 25% four times in five, though small ones can be far off."}, "notes": ["The gradients are for atoms at rest. Vzz is the tensor's principal value of largest size. A coupling is the size of eQVzz/h, for the isotope's tabulated quadrupole moment Q (Stone, IAEA, INDC(NDS)-0833, 2021). A site's number counts its element's sites in the structure's order.", "Spin–orbit coupling is left out, which can move the gradients at and beside Hf. In our tests it moved some heavy elements' by next to nothing, and Bi's in Bi₂Se₃ by over half.", "The gradient at Ni is less sure than the known error says. In our repeats of gradients over 0.3 × 10²¹ V/m² that passed our other checks, our DFT code's and VASP's sizes differed by over a quarter at 17 of 48 sites of Ni and 12 of 44 of Ir, against 4% of all others."], "caution": "Some of these results are doubtful; see the notes after them.", "structure": {"cell": {"a": 5.757, "b": 11.171, "c": 3.252}, "sites": [["Hf", "4g", 0.1256, 0.1517, 0], ["Ni", "4g", 0.1336, 0.4114, 0], ["B", "4h", 0.0264, 0.6943, 0.5], ["B", "4h", 0.117, 0.5489, 0.5], ["B", "4h", 0.133, 0.9682, 0.5], ["B", "4h", 0.2109, 0.8132, 0.5]], "relaxed_in": "r²SCAN", "starting_structure": "a calculated one from the Alexandria database"}, "values": {"sites": {"Hf": {"Vzz_1e21_V_per_m2": -3.59, "asymmetry": 0.99, "isotope": "177Hf", "quadrupole_coupling_size_MHz": 293, "highest_NQR_line_MHz": 56.1}, "Ni": {"Vzz_1e21_V_per_m2": 3.05, "asymmetry": 0.38, "isotope": "61Ni", "quadrupole_coupling_size_MHz": 11.9, "highest_NQR_line_MHz": 6.1}, "B1": {"Vzz_1e21_V_per_m2": 0.91, "asymmetry": 0.72, "Vzz_axis": "along c", "isotope": "11B", "quadrupole_coupling_size_MHz": 0.89, "highest_NQR_line_MHz": 0.481}, "B2": {"Vzz_1e21_V_per_m2": 1.32, "asymmetry": 0.31, "Vzz_axis": "along c", "isotope": "11B", "quadrupole_coupling_size_MHz": 1.29, "highest_NQR_line_MHz": 0.657}, "B3": {"Vzz_1e21_V_per_m2": 1.05, "asymmetry": 0.54, "Vzz_axis": "along c", "isotope": "11B", "quadrupole_coupling_size_MHz": 1.03, "highest_NQR_line_MHz": 0.541}, "B4": {"Vzz_1e21_V_per_m2": 0.8, "asymmetry": 0.54, "Vzz_axis": "along c", "isotope": "11B", "quadrupole_coupling_size_MHz": 0.781, "highest_NQR_line_MHz": 0.409}}}, "ground_state": {"method": "r²SCAN", "program": "our DFT code", "energy_above_hull_meV_per_atom": 49, "magnetic_order": "none"}, "notes_on_the_results": {"notes": ["By Löwdin's projections, B1's p orbital along the axis of Vzz holds 0.89 electrons, and the two across it 0.90 each on average; B2's p orbital along the axis of Vzz holds 0.87 electrons, and the two across it 0.91 each on average; B3's p orbital along the axis of Vzz holds 0.87 electrons, and the two across it 0.90 each on average. These counts move charge from anions to cations, so they compare only between sites with like neighbours, and to about 0.03 electron. In our tests an imbalance of under 0.2 electron followed the gradient poorly.", "At Hf and Ni, a coarser mesh of k-points may change the gradient by up to a quarter, or by 0.04 × 10²¹ V/m² where it is small.", "Where the asymmetry is near 1, Vzz's sign and axis say little."]}, "run_times": {"this_property": ["Our DFT code, r²SCAN single point with electric field gradients, 2 runs (24 atoms): 15 s (396 k-points) and 35 s (896 k-points) on 16 vCPUs (Intel Xeon).", "Our DFT code, r²SCAN single point (24 atoms, 396 k-points): 25 s on 16 vCPUs (Intel Xeon).", "Together these used 20 vCPU-minutes."]}}